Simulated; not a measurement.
{"formula": "Dy2Au2In", "space_group": "P4/mbm", "property": "surface energy and work function", "of": {"face": "(1 1 0)", "terminations": ["2 In, with Dy at 0.90 Å beneath it as cut", "Dy, with Au at 0.46 Å beneath it as cut"]}, "method": {"name": "r²SCAN on a slab", "program": "our DFT code", "known_error": "In our r²SCAN tests, work functions were 0.2 eV too low on average and up to 0.7 (37 faces of 16 crystals), and five elements' mean surface energies within 21% of measurement; compounds' are untested."}, "notes": ["The surface stress is rough: in our test on one face of a metal, it went from 0.8 to 1.9 N/m with the mesh and the thickness.", "The cut breaks 19.3 Dy–In (3.47 Å), 9.7 Au–In (3.11 Å) and 9.7 Dy–Au (2.92 Å) bonds per nm², for the two new faces together.", "The slab's two sides differ, so its energy and stress are their means, and any pair of numbers is in the order of the terminations.", "The slab is bare and stoichiometric. A learned potential (PET-OMat) chose its cut and starting positions, from which r²SCAN relaxed it, with its middle held. A reconstruction may have been missed, and no other thickness was tried.", "The values leave out spin–orbit coupling.", "The remaining notes are on the crystal's structure and ground state.", "Dy is calculated as trivalent, with its 4f electrons held in the core, so their moment and levels are left out. Its PAW file is pslibrary's, regenerated with an added f projector that was set by agreement with VASP.", "The ground state's values with spin–orbit coupling are our DFT code's without it, plus the changes that VASP finds in r²SCAN, since our DFT code can't add it with our PAW files that hold 4f electrons in the core."], "structure": {"cell": {"a": 7.908, "c": 3.7}, "sites": [["Dy", "4g", 0.1694, 0.6694, 0], ["Au", "4h", 0.3714, 0.8714, 0.5], ["In", "2b", 0, 0, 0.5]], "relaxed_in": "r²SCAN", "starting_structure": "a measured one from the Crystallography Open Database", "slab": {"atoms": 30, "thickness_A": 16.8, "surface_cell": {"a": 3.7, "b": 11.18, "gamma": 90.0}}}, "values": {"mean_surface_energy_J_per_m2": 1.29, "work_function_eV": [4.26, 3.33], "mean_tensile_surface_stress_averaged_over_directions_N_per_m": 0.8, "outer_atoms_move_out_from_slab_middle_A": [{"In": -0.24}, {"Dy": -0.22}]}, "ground_state": {"method": "r²SCAN", "program": "our DFT code", "energy_above_hull_meV_per_atom": 0, "magnetic_order_without_4f_moments": "none"}, "notes_on_the_results": {"notes": ["Another cut of this face gives 1.29 J/m², as the mean of its two sides.", "Another cut of this face gives 1.26 J/m²."]}, "run_times": {"this_property": ["The learned potential PET-OMat, first guess at the structure, which DFT may not use (10 atoms): 13 s on 4 vCPUs (Intel Xeon).", "The learned potential PET-OMat, screening and relaxations of candidate slabs, 3 runs (at most 112 atoms): from 43 s (1 face) to 3.2 min (10 faces) on 16 vCPUs (AMD EPYC), summing to 4.8 min.", "Our DFT code, r²SCAN relaxation in a fixed cell, 6 runs (cell with vacuum): from 49 s (20 atoms, 50 k-points, 5 steps) to 2.3 min (40 atoms, 30 k-points, 5 steps) on 16 vCPUs (AMD EPYC), summing to 8.2 min.", "Our DFT code, r²SCAN single point, 10 runs: from 17 s (10 atoms, 945 k-points) to 1.9 min (30 atoms, 75 k-points, cell with vacuum) on 16 vCPUs (AMD EPYC), summing to 9.0 min.", "Together these used 5.9 vCPU-hours.", "These runs were for 6 cuts of its faces together."]}}